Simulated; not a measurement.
{"formula": "Mg2Ni3Ir", "space_group": "P6_3/mmc", "property": "electric field gradients and quadrupole couplings", "method": {"name": "r²SCAN", "program": "our DFT code", "known_error": "These runs use our DFT code's usual PAW data, as the ground state did."}, "notes": ["The gradients are for atoms at rest. Vzz is the tensor's principal value of largest size. A coupling is the size of eQVzz/h, for the isotope's tabulated quadrupole moment Q (Stone, IAEA, INDC(NDS)-0833, 2021).", "Spin–orbit coupling is left out, which can move the gradients at and beside Ir. In our tests it moved some heavy elements' by next to nothing, and Bi's in Bi₂Se₃ by over half.", "The gradients are those of the magnetic state, whose order, uneven filling of the orbitals or slight distortion can give a site a gradient or an asymmetry that the structure's symmetry forbids. Where it makes a site's atoms differ, the largest is given. An NQR line leaves out the hyperfine field of that order, which would split it."], "caution": "Some of these results are doubtful; see the notes after them.", "structure": {"cell": {"a": 4.794, "c": 8.163}, "sites": [["Mg", "4f", "1/3", "2/3", 0.0634], ["Ni", "6h", 0.8292, 0.6584, 0.25], ["Ir", "2a", 0, 0, 0]], "relaxed_in": "r²SCAN", "starting_structure": "a guess, made by putting other elements into another crystal's structure, and relaxing or resizing it with learned potentials"}, "values": {"sites": {"Mg": {"Vzz_1e21_V_per_m2": 0.56, "asymmetry": 0.0, "isotope": "25Mg", "quadrupole_coupling_size_MHz": 2.7, "highest_NQR_line_MHz": 0.811}, "Ni": {"Vzz_1e21_V_per_m2": 0.99, "asymmetry": 0.14, "isotope": "61Ni", "quadrupole_coupling_size_MHz": 3.87, "highest_NQR_line_MHz": 1.94}, "Ir": {"Vzz_1e21_V_per_m2": -10.2, "asymmetry": 0.0, "Vzz_axis": "along c", "isotope": "191Ir", "quadrupole_coupling_size_MHz": 202, "highest_NQR_line_MHz": 101}}}, "ground_state": {"method": "r²SCAN", "program": "our DFT code", "energy_above_hull_meV_per_atom": 0, "magnetic_order": "ferromagnetic"}, "notes_on_the_results": {"notes": ["By Löwdin's projections in our DFT code, Ir's d orbitals hold 8.40 electrons, and dxy + dx²−y² − (dxz + dyz)/2 − dz² is +0.28, with z along the axis of Vzz. These counts move charge from anions to cations, so they compare only between sites with like neighbours, and to about 0.03 electron. A positive imbalance makes Vzz more positive, but uneven p orbitals, which aren't counted, often outweigh it.", "The gradient at Ir is less sure than the known error says.", "The gradient at Ni is less sure than the known error says. In our repeats of gradients over 0.3 × 10²¹ V/m² that passed our other checks, our DFT code's and VASP's sizes differed by over a quarter at 17 of 48 sites of Ni, against 4% of the sites of most other elements.", "At Mg and Ni, a coarser mesh of k-points may change the gradient by up to a quarter, or by 0.04 × 10²¹ V/m² where it is small.", "The remaining notes are on the crystal's structure and ground state.", "Learned potentials relaxed some other structures of this formula and put them higher, and DFT didn't calculate them, so one may still be lower.", "DFT often gives a metal weak moments that the real one lacks, so this one's may not be real."]}, "run_times": {"this_property": ["Our DFT code, r²SCAN single point with electric field gradients (12 atoms, 1,352 k-points, spin-polarised): 2.6 min on 4 vCPUs (Intel Xeon).", "Our DFT code, r²SCAN single point with electric field gradients on a coarser k-mesh as a check (12 atoms, 726 k-points, spin-polarised): 2.1 min on 4 vCPUs (Intel Xeon).", "Our DFT code, r²SCAN single point (12 atoms, 726 k-points, spin-polarised): 23 s on 16 vCPUs (AMD EPYC).", "Together these used 25 vCPU-minutes."]}}